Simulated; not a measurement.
{"formula": "Na3InCl6", "space_group": "P-31c", "property": "refractive index and optical absorption", "method": {"name": "r²SCAN+rVV10 by independent particles, moved to HSE06's gap, without excitons, local fields, phonons or spin–orbit coupling", "program": "dft", "known_error": "In our tests on 54 crystals with direct gaps over 1.2 eV, it missed the refractive index measured below the gap by 3% on average, while Abbe numbers were about a quarter too high, and absorption near the edge was often only half the measured."}, "notes": ["The onsets rest on HSE06's gap, which is too narrow in such halides, and leave out excitons, which lower a real edge and so take back part of that error. In our tests on five, that gap lay from 1.5 eV under the measured edge of absorption to 0.3 above it.", "The remaining notes are on the crystal's structure and ground state.", "The gap of a halide in r²SCAN+rVV10 is typically 25 to 35% too narrow, by our tests."], "structure": {"cell": {"a": 6.825, "c": 12.326}, "sites": [["Na", "2a", 0, 0, 0.25], ["Na", "4f", "1/3", "2/3", 0.5377], ["In", "2c", "1/3", "2/3", 0.25], ["Cl", "12i", 0.0444, 0.3608, 0.1279]], "relaxed_in": "r²SCAN+rVV10", "starting_structure": "a calculated one from the Materials Project"}, "values": {"refractive_index_at_long_wavelengths": 1.66, "electronic_permittivity": 2.76, "refractive_index_at_589_nm": 1.69, "refractive_index_at_589_nm_by_polarisation": {"across c": 1.68, "along c": 1.69}, "birefringence_at_long_wavelengths": 0.009, "birefringence_at_589_nm": 0.01, "abbe_number": 40, "onset_of_direct_absorption_at_1_per_μm_eV": 5.44, "onset_above_band_gap_eV": 0.05, "onset_of_direct_absorption_at_10_per_μm_eV": 5.66, "direct_absorption_at_589_nm_per_μm": 0, "efficiency_of_an_ideal_solar_cell_0.5_μm_thick_by_direct_absorption_percent": 0.0}, "ground_state": {"method": "r²SCAN+rVV10", "program": "dft", "energy_above_hull_meV_per_atom": 0, "magnetic_order": "none"}, "notes_on_the_results": {"notes": ["Every transition is moved up by 0.82 eV, which makes the least direct gap 5.40 eV, as in HSE06. That is also its band gap, to within 0.02 eV.", "The transition across r²SCAN+rVV10's least direct gap, at Γ, is weak: its Kane energy 2|p|²/m is 0.26 eV, as a mean over polarisations (0.39 across c and 0.00 along c). That is summed over the 4 transitions within about 0.03 eV of the lowest. The first transition at that point whose mean Kane energy is 1 eV or more lies 0.05 eV higher.", "Up to 12 eV, the mean ε₂, smoothed, has 5 peaks, of which the lowest in energy and the most prominent are 1.5 at 6.2 eV, 3.9 at 8.0 eV, 4.6 at 9.7 eV and 4.6 at 11.6 eV."]}, "run_times": {"this_property": ["HSE06 single point with band energies (20 atoms, 12 k-points, bands at 3 k-points): 32 s on 16 vCPUs (AMD EPYC).", "r²SCAN+rVV10 single point with independent-particle optics, 2 runs (20 atoms, 48 k-points): 37 s (1 k-point for the optics, 52 empty bands) and 10 min (91 empty bands) on 4 vCPUs (AMD EPYC).", "Together these used 53 vCPU-minutes."]}}